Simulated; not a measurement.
{"material": "amorphous SiO₂/largely crystalline HfO₂ with an oxide layer of Mg, at 3.6×10¹⁴ cations/cm²", "family": "thinner and thicker dipole layers between amorphous silica and largely crystalline hafnia", "design": {"dopant": "Mg", "codopant": null, "share": 50, "cations": 4}, "added_cations_1e14_per_cm2": {"Mg": 3.63}, "method": "Learned potentials made this structure. NEP89 quenched the two films, and PET-MAD relaxed them, and then, with every mass set to 25 u, melted the middle of the stack at 5000 K, held it at 3200 K for 4.5 ps, cooled it to 1400 K in 9 ps and then to 100 K, and relaxed it. r²SCAN at 500 eV (PAW, Γ point, dipole correction) then relaxed it for up to 12 steps, towards 0.12 eV/Å. Atoms tagged 0 stayed where the potentials put them, and those tagged 2 moved as one body. The undoped stacks' and crystalline oxides' values were calculated beforehand in the DFT code, with the same PAW files. A threshold shift is the vacuum step of a blank, which is the same stack with a layer of HfO₂, less this stack's. The blank's layer has as many cations as this one. What HSE06 adds to the blank is taken from a blank with eight. No cell was tested for whether bonds still join the silica to the hafnia.", "check_against_measurements": "At this dose the method failed its check. With La, Al and Y, mean shifts from the blank were 0.165 V off, where predicting no shift gives 0.166, though the three came out in the measured order. From the stack with no layer, which wasn't the check's zero, they were 0.05 V off. The measured values were interpolated or scaled from other doses, and the other elements and quantities are unchecked at this one. Measured with Mg alone, in other stacks: −0.2 V (Ritzenthaler et al., ICICDT 2015) and −0.5 V (Sato et al., VLSI Symposium 2008), both at unknown doses.", "limits": "There is no silicon channel, gate metal or fixed charge, and the layer was put at the interface by hand. The potentials have no explicit long-range electrostatics. PET-MAD's energies favour large dipoles more than r²SCAN's do, so it probably exaggerates differences between layers. The slab's free faces can set its gap. The melt's height is fixed by an assumed volume for each oxide, which the added thickness mostly repeats.", "note": "This is one small glass. Its step scatters from glass to glass by 0.6 to 1.2 V, depending on the layer, so only the mean of many is a prediction. A state's shares are as the DFT code divides it among the atoms, and another division would give other shares.", "zero_of_the_shifts": "The blank only adds HfO₂ to HfO₂, which should shift nothing, yet its vacuum step lies 0.21 ± 0.05 V from that of the stack with no layer, for an unknown cause. So the zero of these shifts is unsure by about that much, and those from the blank were mostly more negative than the measured ones.", "threshold_shift_of_all_cells_V": {"mean": -0.235, "standard_error": 0.078, "cells": 127, "mean_from_the_stack_with_no_layer": -0.021}, "r2SCAN": {"vacuum_step_hafnia_less_silica_eV": -1.049, "slab_gap_eV": 4.339, "highest_filled_state_shares": {"O": 0.95, "Si": 0.0, "Hf": 0.05, "Mg": 0.0}, "lowest_empty_state_shares": {"O": 0.39, "Si": 0.0, "Hf": 0.61, "Mg": 0.0}, "threshold_shift_V": 0.364, "largest_force_left_eV_per_angstrom": 0.092, "dopants": {"Mg": {"effective_coordination_number": 4.32, "oxygen_bond_angstrom": 1.988, "share_of_its_oxygens_on_Si": 0.79, "share_of_its_oxygens_on_Hf": 0.36}}, "Si_O_Si_bridges": 40, "oxygens_on_one_Si": 17, "O_O_bonds": 0}, "structure_from_the_learned_potentials": {"cell_angstrom": [10.5, 10.5, 27.0], "elements": "O O O Si O Si Si Si O O O O O O Si O Si Si O O O O O O Si O Si O O Si Si Si O Si O O O Si Si O O O O O O O O Si O O O Si O Si O O O O O O Si O Si O Si O Si O Si O Si O O O O O O O Hf O O O O O O Hf Hf Hf O Hf O Hf O O Hf O O O O O O O O O O Hf O O Hf O O O O Hf O Hf Hf O O O O Hf O Hf O O Hf O O O Hf Hf O O Hf Hf Hf Hf O Hf Hf O O Hf O O Mg Mg Mg Mg O O", "tags": "10100011111111100111100011000101010111110011101110101110000000100111000011211211212212221111122212121121122211221111222221211221111121222221222111111111", "positions_angstrom": [[5.732, 7.534, 11.385], [4.009, 0.845, 5.708], [1.226, 1.381, 11.536], [4.506, 9.771, 5.823], [3.148, 3.468, 6.175], [2.521, 4.906, 6.772], [2.532, 6.058, 9.392], [8.97, 2.962, 9.198], [5.914, 9.724, 9.824], [9.721, 5.451, 11.883], [9.336, 0.241, 11.373], [2.892, 5.11, 14.829], [3.723, 6.426, 10.383], [9.878, 8.677, 12.966], [2.912, 9.357, 14.279], [4.399, 2.02, 8.068], [7.486, 9.611, 6.014], [4.006, 2.1, 9.669], [1.37, 2.623, 15.476], [3.561, 0.732, 10.554], [6.072, 10.012, 12.434], [7.993, 0.663, 5.873], [10.472, 0.589, 6.257], [8.596, 8.468, 5.6], [6.401, 9.02, 11.237], [6.669, 4.167, 12.234], [9.773, 7.464, 6.156], [3.448, 8.718, 5.112], [9.188, 4.302, 8.285], [2.679, 0.785, 11.965], [3.411, 1.947, 6.77], [6.344, 2.694, 15.093], [0.634, 7.739, 5.266], [10.085, 1.58, 11.895], [2.069, 1.305, 7.429], [2.922, 7.728, 14.609], [1.439, 3.97, 12.496], [9.424, 9.108, 11.475], [0.823, 5.391, 12.016], [7.599, 3.147, 9.961], [2.666, 6.396, 6.064], [0.243, 10.16, 8.653], [10.422, 8.371, 10.431], [5.304, 2.549, 10.648], [10.045, 4.563, 14.586], [9.349, 5.873, 6.083], [7.956, 8.604, 11.11], [1.972, 6.4, 14.569], [1.826, 7.474, 8.93], [8.902, 1.745, 8.151], [2.589, 9.833, 12.734], [9.834, 4.478, 6.797], [5.94, 5.161, 9.944], [6.366, 3.82, 10.705], [10.068, 2.593, 10.334], [1.863, 9.152, 6.952], [10.144, 7.732, 7.733], [6.03, 9.548, 5.241], [9.42, 3.087, 5.991], [0.948, 4.583, 6.946], [9.185, 1.55, 6.551], [3.348, 5.159, 8.129], [5.295, 6.624, 10.124], [7.209, 9.273, 7.577], [2.166, 7.961, 5.837], [3.468, 1.81, 12.923], [0.47, 8.456, 8.922], [4.994, 3.603, 15.08], [1.078, 0.036, 7.313], [4.611, 9.432, 7.421], [5.838, 8.989, 8.375], [5.655, 7.423, 8.764], [3.304, 9.413, 17.406], [5.633, 7.811, 18.303], [1.64, 4.378, 21.836], [9.652, 2.518, 16.781], [8.201, 4.767, 17.226], [4.079, 0.869, 21.886], [9.903, 2.626, 14.779], [0.856, 0.916, 18.203], [1.675, 2.631, 19.879], [9.263, 2.768, 12.698], [1.639, 0.878, 21.832], [6.892, 7.872, 21.837], [3.359, 6.638, 17.126], [5.516, 4.372, 20.363], [0.268, 4.374, 20.36], [8.185, 6.121, 21.46], [0.298, 4.489, 18.202], [7.926, 2.638, 17.876], [8.358, 7.435, 17.127], [1.651, 6.033, 17.812], [7.788, 3.402, 14.757], [4.082, 4.371, 21.887], [5.516, 0.87, 20.364], [9.329, 0.874, 21.888], [4.391, 9.64, 14.798], [1.677, 9.622, 19.878], [1.334, 6.504, 13.08], [9.332, 4.373, 21.886], [10.475, 0.996, 13.616], [0.728, 7.786, 18.278], [9.648, 2.626, 20.07], [1.677, 9.866, 15.229], [0.835, 6.502, 15.823], [8.183, 9.621, 21.462], [9.653, 9.626, 20.073], [4.4, 2.621, 20.073], [6.807, 6.227, 17.794], [2.712, 4.122, 17.499], [6.926, 6.123, 19.877], [9.651, 6.123, 20.067], [5.66, 6.378, 16.123], [4.331, 4.859, 16.495], [6.33, 9.359, 16.321], [1.152, 2.779, 17.478], [8.182, 2.623, 21.463], [4.401, 9.62, 20.07], [6.928, 9.617, 19.879], [6.891, 4.375, 21.833], [1.641, 7.872, 21.83], [8.143, 9.587, 17.057], [1.677, 6.12, 19.874], [8.37, 4.728, 13.148], [8.152, 6.281, 14.397], [4.402, 6.12, 20.07], [0.265, 0.876, 20.363], [6.152, 1.505, 14.073], [6.518, 2.201, 16.644], [5.582, 4.552, 18.153], [10.176, 9.784, 14.542], [4.646, 8.287, 16.536], [9.333, 7.871, 21.883], [10.126, 9.392, 16.553], [0.268, 7.872, 20.358], [5.52, 7.87, 20.363], [2.932, 6.12, 21.459], [2.931, 2.622, 21.462], [4.081, 7.87, 21.887], [9.244, 5.935, 15.928], [2.933, 9.619, 21.461], [6.925, 2.621, 19.88], [6.888, 0.871, 21.833], [1.4, 9.586, 17.605], [2.922, 3.203, 9.776], [8.324, 10.296, 15.098], [5.361, 1.374, 12.35], [2.673, 3.311, 13.972], [1.359, 3.258, 10.649], [6.333, 10.129, 14.463], [1.375, 5.387, 10.395], [8.228, 0.728, 18.151]]}, "structure_after_r2SCAN": {"cell_angstrom": [10.5, 10.5, 27.0], "elements": "O O O Si O Si Si Si O O O O O O Si O Si Si O O O O O O Si O Si O O Si Si Si O Si O O O Si Si O O O O O O O O Si O O O Si O Si O O O O O O Si O Si O Si O Si O Si O Si O O O O O O O Hf O O O O O O Hf Hf Hf O Hf O Hf O O Hf O O O O O O O O O O Hf O O Hf O O O O Hf O Hf Hf O O O O Hf O Hf O O Hf O O O Hf Hf O O Hf Hf Hf Hf O Hf Hf O O Hf O O Mg Mg Mg Mg O O", "tags": "10100011111111100111100011000101010111110011101110101110000000100111000011211211212212221111122212121121122211221111222221211221111121222221222111111111", "positions_angstrom": [[5.778, 7.533, 11.369], [4.009, 0.845, 5.708], [1.226, 1.427, 11.402], [4.506, 9.771, 5.823], [3.148, 3.468, 6.175], [2.521, 4.906, 6.772], [2.551, 6.087, 9.365], [8.944, 2.971, 9.183], [5.911, 9.734, 9.81], [9.718, 5.516, 11.783], [9.347, 0.287, 11.345], [2.944, 5.244, 14.672], [3.725, 6.447, 10.385], [9.858, 8.751, 12.959], [2.967, 9.472, 14.156], [4.399, 2.02, 8.068], [7.486, 9.611, 6.014], [4.014, 2.14, 9.653], [1.408, 2.765, 15.354], [3.586, 0.762, 10.504], [6.132, 10.038, 12.378], [7.993, 0.663, 5.873], [10.472, 0.589, 6.257], [8.596, 8.468, 5.6], [6.439, 9.022, 11.199], [6.683, 4.27, 12.176], [9.773, 7.464, 6.156], [3.448, 8.718, 5.112], [9.188, 4.302, 8.285], [2.658, 0.847, 11.877], [3.411, 1.947, 6.77], [6.35, 2.806, 14.964], [0.634, 7.739, 5.266], [10.096, 1.646, 11.839], [2.069, 1.305, 7.429], [2.991, 7.848, 14.426], [1.417, 4.028, 12.427], [9.445, 9.155, 11.447], [0.815, 5.448, 11.927], [7.564, 3.132, 9.926], [2.666, 6.396, 6.064], [0.243, 10.16, 8.653], [10.47, 8.397, 10.44], [5.293, 2.588, 10.642], [10.049, 4.676, 14.49], [9.349, 5.873, 6.083], [7.994, 8.63, 11.033], [2.032, 6.531, 14.401], [1.858, 7.506, 8.902], [8.902, 1.745, 8.151], [2.579, 9.887, 12.616], [9.834, 4.478, 6.797], [5.916, 5.162, 9.881], [6.36, 3.849, 10.675], [10.051, 2.643, 10.309], [1.863, 9.152, 6.952], [10.144, 7.732, 7.733], [6.03, 9.548, 5.241], [9.42, 3.087, 5.991], [0.948, 4.583, 6.946], [9.185, 1.55, 6.551], [3.348, 5.159, 8.129], [5.299, 6.627, 10.12], [7.209, 9.273, 7.577], [2.166, 7.961, 5.837], [3.441, 1.856, 12.854], [0.483, 8.461, 8.916], [5.01, 3.727, 14.927], [1.078, 0.036, 7.313], [4.611, 9.432, 7.421], [5.838, 8.989, 8.375], [5.655, 7.423, 8.764], [3.404, 9.585, 17.259], [5.713, 8.009, 18.138], [1.72, 4.591, 21.664], [9.7, 2.71, 16.68], [8.259, 4.95, 17.08], [4.159, 1.082, 21.714], [9.935, 2.735, 14.684], [0.958, 1.114, 18.045], [1.756, 2.844, 19.707], [9.248, 2.826, 12.641], [1.719, 1.091, 21.66], [6.972, 8.085, 21.665], [3.439, 6.813, 16.94], [5.597, 4.585, 20.191], [0.349, 4.587, 20.188], [8.265, 6.334, 21.288], [0.362, 4.723, 18.021], [7.93, 2.842, 17.702], [8.445, 7.617, 16.987], [1.734, 6.234, 17.651], [7.798, 3.521, 14.676], [4.162, 4.584, 21.715], [5.597, 1.083, 20.192], [9.41, 1.086, 21.716], [4.445, 9.791, 14.655], [1.758, 9.835, 19.706], [1.363, 6.598, 12.926], [9.413, 4.586, 21.714], [10.584, 1.111, 13.516], [0.83, 7.985, 18.109], [9.728, 2.838, 19.898], [1.744, 9.975, 15.125], [0.906, 6.67, 15.647], [8.263, 9.833, 21.29], [9.733, 9.839, 19.901], [4.48, 2.833, 19.901], [6.878, 6.42, 17.622], [2.783, 4.31, 17.345], [7.007, 6.336, 19.705], [9.731, 6.336, 19.895], [5.733, 6.544, 15.956], [4.4, 5.028, 16.329], [6.448, 9.482, 16.149], [1.204, 2.982, 17.337], [8.262, 2.836, 21.291], [4.482, 9.832, 19.898], [7.008, 9.83, 19.707], [6.972, 4.588, 21.661], [1.721, 8.084, 21.658], [8.215, 9.794, 16.96], [1.758, 6.332, 19.702], [8.375, 4.84, 13.08], [8.188, 6.415, 14.294], [4.482, 6.333, 19.898], [0.346, 1.089, 20.191], [6.181, 1.622, 13.934], [6.497, 2.322, 16.522], [5.66, 4.735, 17.987], [10.238, 9.926, 14.462], [4.732, 8.455, 16.375], [9.413, 8.084, 21.711], [10.186, 9.599, 16.469], [0.349, 8.085, 20.186], [5.6, 8.083, 20.191], [3.013, 6.333, 21.287], [3.012, 2.835, 21.29], [4.162, 8.083, 21.715], [9.325, 6.113, 15.801], [3.013, 9.832, 21.289], [7.005, 2.834, 19.708], [6.969, 1.084, 21.661], [1.503, 9.784, 17.458], [2.933, 3.241, 9.751], [8.431, 10.581, 15.02], [5.316, 1.357, 12.276], [2.713, 3.412, 13.876], [1.346, 3.313, 10.58], [6.441, 10.267, 14.35], [1.367, 5.411, 10.312], [8.276, 0.948, 18.028]]}, "run_times": ["melt and quench of 2 cells with the learned potential PET-MAD, 64 runs (152 atoms): 2,771 to 5,399 s each on 4 vCPUs (AMD EPYC, Intel Xeon).", "r²SCAN relaxation, 128 runs (152 atoms): 72 to 537 s each on 16 vCPUs (AMD EPYC, Intel Xeon).", "HSE06 single point, 4 runs (152 atoms): 340 to 747 s each on 16 vCPUs (AMD EPYC, Intel Xeon)."]}